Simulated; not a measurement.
{"formula": "Sn3(P2O7)2", "space_group": "P2_1/c", "property": "surface energy and band edges", "of": {"face": "(1 0 -1)", "termination": "SnO (out of SnO2), with half a plane of P2O4 at 0.97 Å, O at 1.28 Å, O (out of SnO2) at 2.00 Å and PO at 2.35 Å beneath it as cut"}, "method": {"name": "r²SCAN on a slab", "program": "dft"}, "notes": ["The cut isn't flat, but goes round some atoms.", "The cut breaks 2.2 Sn–O (2.10 Å) bonds per nm², for the two new faces together.", "The slab is bare and stoichiometric. A learned potential (PET-OMat) chose its cut and starting positions, from which r²SCAN relaxed it, with its middle held.", "The values leave out spin–orbit coupling.", "The remaining notes are on the crystal's structure and ground state.", "The gap in r²SCAN is typically 20 to 30% too narrow, by our tests."], "caution": "Some of these results are doubtful; see the notes after them.", "values": {"surface_energy_J_per_m2": null, "ionisation_energy_eV": null, "electron_affinity_eV": null}, "structure": {"cell": {"a": 9.184, "b": 8.866, "c": 7.805, "beta": 106.97}, "sites": [["Sn", "2a", 0, 0, 0], ["Sn", "4e", 0.3034, 0.0704, 0.7062], ["P", "4e", 0.1385, 0.6836, 0.8716], ["P", "4e", 0.3341, 0.4701, 0.7855], ["O", "4e", -0.0038, 0.1385, 0.7895], ["O", "4e", 0.1369, 0.6469, 0.4034], ["O", "4e", 0.1489, 0.5944, 1.039], ["O", "4e", 0.1939, 0.0989, 0.1462], ["O", "4e", 0.289, 0.6445, 0.8127], ["O", "4e", 0.3619, 0.1116, 0.4621], ["O", "4e", 0.5318, -0.0291, 0.7878]], "relaxed_in": "r²SCAN", "starting_structure": "a calculated one from the Materials Project", "slab": {"atoms": 126, "thickness_A": 20.2, "surface_cell": {"a": 8.87, "b": 10.17, "gamma": 90.0}}}, "ground_state": {"method": "r²SCAN", "program": "dft", "energy_above_hull_meV_per_atom": 34, "magnetic_order": "none"}, "notes_on_the_results": {"notes": ["More than 3.5 Å below the face, neighbouring atoms move 0.6 Å against each other as the slab relaxes, so it may no longer be a piece of this crystal. So its figures are unreliable, and none is given as a value.", "The remaining notes are on the crystal's structure and ground state.", "The crystal's relaxation moved far from the starting structure."], "on_the_method": {"known_error": "None applies, since it gives no value."}}, "run_times": {"this_property": ["The learned potential PET-OMat, first guess at the structure, which DFT may not use (42 atoms): 13 s on 4 vCPUs (AMD EPYC).", "The learned potential PET-OMat, screening and relaxations of candidate slabs, 4 runs: from 2.0 min (at most 128 atoms, 1 face) to 13 min (at most 128 atoms, 12 faces) on 16 vCPUs (AMD EPYC), summing to 26 min.", "r²SCAN relaxation in a fixed cell, 5 runs (cell with vacuum): from 51 s (84 atoms, 4 k-points, 7 steps) to 3.0 min (126 atoms, 4 k-points, 15 steps) on 16 vCPUs (Intel Xeon), summing to 10 min.", "r²SCAN single point, 9 runs: from 7 s (42 atoms, 24 k-points) to 91 s (126 atoms, 6 k-points, cell with vacuum) on 16 vCPUs, summing to 5.4 min.", "r²SCAN single point with band energies, 2 runs (126 atoms, bands at 14 k-points, cell with vacuum): 2.6 min (4 k-points) and 3.7 min (6 k-points) on 16 vCPUs (Intel Xeon).", "r²SCAN single point with band energies, 2 runs (42 atoms, 12 k-points, bands at 1 k-point): 14 s each on 4 vCPUs (AMD EPYC).", "HSE06 single point with band energies (42 atoms, 12 k-points, bands at 4 k-points): 61 s on 16 vCPUs (Intel Xeon).", "HSE06 single point (84 atoms, 4 k-points, cell with vacuum): 3.8 min on 16 vCPUs (Intel Xeon).", "Together these used 14 vCPU-hours.", "These runs were for 3 cuts of its faces together."]}}